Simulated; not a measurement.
{"material": "amorphous Ge₀.₈Ba₀.₂O₁.₈ on GaN", "family": "amorphous insulators on GaN and silicon carbide", "design": {"channel": "GaN", "host": "Ge", "guest": "Ba", "share": 0.2, "nitrogen": 0}, "what": "one periodic stack of amorphous Ge₀.₈Ba₀.₂O₁.₈ and GaN(0001), with two interfaces", "formula": "Ba8Ga120Ge32H18N120O81", "method": "Quenched from the melt with the learned potential PET-MAD, and partly relaxed in r²SCAN with the channel's inner planes held. The barriers use this stack's line-up, HSE06 edges for the channel, and dielectric-dependent PBE0 edges for the vibrating glass. The channel is two mirrored halves, whose backs are capped with hydrogen and face each other across a gap.", "check_against_measurements": {"summary": "Barriers for holes were compared with 18 photoemission values from three groups, mostly of simple oxides on GaN. A change of insulator within one group's values was 0.63 eV off, against 1.03 eV for predicting no change, but among the metal oxides alone it was hardly better than predicting no change. Barriers for electrons failed the same check (1.6 eV off, no better than no change), and oxynitrides, the interface's own dipole and the other properties are unchecked.", "properties": {"barrier for holes": {"bar": "missed, with an error in a change of 0.63 eV, where 0.5 was allowed and predicting no change gives 1.03", "least_change_taken_as_resolved": "0.65 eV"}}, "failed": {"barrier for electrons": "an error in a change of 1.63 eV, against a bar of 0.50 and 1.60 for predicting no change"}}, "known_limit": "Against 12 measured cases on GaN and SiC, ten of this method's conduction edges were within about 0.8 eV, as often high as low. MgO's was about 3 eV too low, and that of an oxide of Al and Ti 1.5 eV too high. So a change in the barrier for electrons between insulators was no better than predicting none.", "caveats": ["By our own rule, a cell is partly crystallised if its cations' strongest Bragg peak is over half a perfect crystal's. Glassy ones have 0.15 to 0.4 of it, and some lie between.", "The hybrid's gaps of these glasses can miss those of real films by about 2 eV either way. Silica's is 9.9 eV against a measured 8.9 (Afanas'ev and Stesmans, 2000), and MgO's barriers on GaN are 2.3 eV for holes and 0.1 for electrons, against a measured 1.2 and 2.8 (Supardan and colleagues, 2019)."], "quench_ps": 13.8, "partly_crystallised": false, "strongest_bragg_peak_of_the_cations": 0.274, "barriers_ev": {"electrons": 1.099, "holes": 1.762}, "r2scan_gap_at_one_k_point_ev": 2.369, "largest_force_left_ev_angstrom": 0.272, "structure_from_learned_potential": {"lattice_angstrom": [[9.567, 5.524, 0.0], [-9.567, 5.524, 0.0], [0.0, 0.0, 48.534]], "sites_fractional": [["Ga", 0.0045, 0.4982, 0.5752], ["Ga", 0.1668, 0.831, 0.5793], ["Ga", 0.0124, 0.0044, 0.5789], ["Ga", 0.1677, 0.3354, 0.5774], ["Ga", 0.3379, 0.671, 0.5777], ["Ga", 0.3358, 0.1704, 0.5794], ["Ga", 0.5013, 0.5019, 0.5777], ["Ga", 0.6733, 0.8378, 0.5766], ["Ga", 0.5024, 0.0074, 0.5786], ["Ga", 0.6742, 0.3396, 0.5776], ["Ga", 0.8356, 0.6662, 0.5772], ["Ga", 0.8352, 0.1667, 0.5774], ["N", 0.1729, 0.67, 0.5641], ["N", 0.3316, 0.9998, 0.566], ["N", 0.172, 0.1714, 0.5643], ["N", 0.3348, 0.5025, 0.5646], ["N", 0.507, 0.8416, 0.5651], ["N", 0.5045, 0.336, 0.5658], ["N", 0.6701, 0.6695, 0.5647], ["N", 0.8418, 0.0024, 0.5658], ["N", 0.6704, 0.1704, 0.5647], ["N", 0.8373, 0.5015, 0.5633], ["N", 0.003, 0.834, 0.565], ["N", 0.999, 0.3295, 0.5637], ["Ga", 0.168, 0.668, 0.5244], ["Ga", 0.3325, 0.9997, 0.5254], ["Ga", 0.1674, 0.1671, 0.5247], ["Ga", 0.3333, 0.5002, 0.5246], ["Ga", 0.5007, 0.8348, 0.5247], ["Ga", 0.5002, 0.3332, 0.5251], ["Ga", 0.6673, 0.6668, 0.5245], ["Ga", 0.8352, 0.0005, 0.5249], ["Ga", 0.667, 0.1671, 0.5246], ["Ga", 0.8334, 0.4999, 0.5239], ["Ga", 0.0008, 0.8335, 0.5249], ["Ga", 0.9998, 0.3325, 0.524], ["N", 0.0, 0.5, 0.5114], ["N", 0.1667, 0.8333, 0.5114], ["N", 0.0, 0.0, 0.5114], ["N", 0.1667, 0.3333, 0.5114], ["N", 0.3333, 0.6667, 0.5114], ["N", 0.3333, 0.1667, 0.5114], ["N", 0.5, 0.5, 0.5114], ["N", 0.6667, 0.8333, 0.5114], ["N", 0.5, 0.0, 0.5114], ["N", 0.6667, 0.3333, 0.5114], ["N", 0.8333, 0.6667, 0.5114], ["N", 0.8333, 0.1667, 0.5114], ["Ga", 0.0, 0.5, 0.4711], ["Ga", 0.1667, 0.8333, 0.4711], ["Ga", 0.0, 0.0, 0.4711], ["Ga", 0.1667, 0.3333, 0.4711], ["Ga", 0.3333, 0.6667, 0.4711], ["Ga", 0.3333, 0.1667, 0.4711], ["Ga", 0.5, 0.5, 0.4711], ["Ga", 0.6667, 0.8333, 0.4711], ["Ga", 0.5, 0.0, 0.4711], ["Ga", 0.6667, 0.3333, 0.4711], ["Ga", 0.8333, 0.6667, 0.4711], ["Ga", 0.8333, 0.1667, 0.4711], ["N", 0.1667, 0.6667, 0.4579], ["N", 0.3333, 1.0, 0.4579], ["N", 0.1667, 0.1667, 0.4579], ["N", 0.3333, 0.5, 0.4579], ["N", 0.5, 0.8333, 0.4579], ["N", 0.5, 0.3333, 0.4579], ["N", 0.6667, 0.6667, 0.4579], ["N", 0.8333, 1.0, 0.4579], ["N", 0.6667, 0.1667, 0.4579], ["N", 0.8333, 0.5, 0.4579], ["N", 0.0, 0.8333, 0.4579], ["N", 1.0, 0.3333, 0.4579], ["Ga", 0.1667, 0.6667, 0.4176], ["Ga", 0.3333, 1.0, 0.4176], ["Ga", 0.1667, 0.1667, 0.4176], ["Ga", 0.3333, 0.5, 0.4176], ["Ga", 0.5, 0.8333, 0.4176], ["Ga", 0.5, 0.3333, 0.4176], ["Ga", 0.6667, 0.6667, 0.4176], ["Ga", 0.8333, 1.0, 0.4176], ["Ga", 0.6667, 0.1667, 0.4176], ["Ga", 0.8333, 0.5, 0.4176], ["Ga", 0.0, 0.8333, 0.4176], ["Ga", 1.0, 0.3333, 0.4176], ["N", 0.0, 0.5, 0.4044], ["N", 0.1667, 0.8333, 0.4044], ["N", 0.0, 0.0, 0.4044], ["N", 0.1667, 0.3333, 0.4044], ["N", 0.3333, 0.6667, 0.4044], ["N", 0.3333, 0.1667, 0.4044], ["N", 0.5, 0.5, 0.4044], ["N", 0.6667, 0.8333, 0.4044], ["N", 0.5, 0.0, 0.4044], ["N", 0.6667, 0.3333, 0.4044], ["N", 0.8333, 0.6667, 0.4044], ["N", 0.8333, 0.1667, 0.4044], ["Ga", 0.0, 0.5, 0.3641], ["Ga", 0.1667, 0.8333, 0.3641], ["Ga", 0.0, 0.0, 0.3641], ["Ga", 0.1667, 0.3333, 0.3641], ["Ga", 0.3333, 0.6667, 0.3641], ["Ga", 0.3333, 0.1667, 0.3641], ["Ga", 0.5, 0.5, 0.3641], ["Ga", 0.6667, 0.8333, 0.3641], ["Ga", 0.5, 0.0, 0.3641], ["Ga", 0.6667, 0.3333, 0.3641], ["Ga", 0.8333, 0.6667, 0.3641], ["Ga", 0.8333, 0.1667, 0.3641], ["N", 0.1667, 0.6667, 0.3509], ["N", 0.3333, 1.0, 0.3509], ["N", 0.1667, 0.1667, 0.3509], ["N", 0.3333, 0.5, 0.3509], ["N", 0.5, 0.8333, 0.3509], ["N", 0.5, 0.3333, 0.3509], ["N", 0.6667, 0.6667, 0.3509], ["N", 0.8333, 1.0, 0.3509], ["N", 0.6667, 0.1667, 0.3509], ["N", 0.8333, 0.5, 0.3509], ["N", 0.0, 0.8333, 0.3509], ["N", 1.0, 0.3333, 0.3509], ["H", 0.3333, 1.0, 0.3298], ["H", 0.1667, 0.1667, 0.3298], ["H", 0.3333, 0.5, 0.3298], ["H", 0.5, 0.8333, 0.3298], ["H", 0.6667, 0.6667, 0.3298], ["H", 0.6667, 0.1667, 0.3298], ["H", 0.8333, 0.5, 0.3298], ["H", 0.0, 0.8333, 0.3298], ["H", 1.0, 0.3333, 0.3298], ["Ga", 0.0074, 0.4988, 0.9983], ["Ga", 0.1697, 0.833, 0.9988], ["Ga", 0.0005, 0.0011, 0.9973], ["Ga", 0.1638, 0.3312, 0.0012], ["Ga", 0.3363, 0.6649, 0.9998], ["Ga", 0.337, 0.1668, 0.0015], ["Ga", 0.4952, 0.4952, 0.0031], ["Ga", 0.6765, 0.8277, 0.0004], ["Ga", 0.5052, 0.0008, 0.9991], ["Ga", 0.6658, 0.3319, 0.0017], ["Ga", 0.8285, 0.6708, 0.9999], ["Ga", 0.8316, 0.1669, 0.9998], ["N", 0.1692, 0.6666, 0.0129], ["N", 0.336, 0.9985, 0.0131], ["N", 0.1661, 0.165, 0.0134], ["N", 0.3288, 0.4977, 0.0139], ["N", 0.5077, 0.8312, 0.012], ["N", 0.5008, 0.3332, 0.0149], ["N", 0.6638, 0.66, 0.0155], ["N", 0.8359, 0.0004, 0.0124], ["N", 0.6662, 0.1653, 0.014], ["N", 0.8383, 0.5043, 0.0108], ["N", 0.0014, 0.8338, 0.0111], ["N", 0.9978, 0.3301, 0.0138], ["Ga", 0.1668, 0.6666, 0.053], ["Ga", 0.3338, 0.9995, 0.0531], ["Ga", 0.1661, 0.1661, 0.0533], ["Ga", 0.3322, 0.5, 0.0539], ["Ga", 0.5013, 0.8332, 0.0528], ["Ga", 0.5, 0.333, 0.0544], ["Ga", 0.6668, 0.6663, 0.0547], ["Ga", 0.8344, 0.0006, 0.0529], ["Ga", 0.6664, 0.1657, 0.0536], ["Ga", 0.8349, 0.5011, 0.0526], ["Ga", 0.0009, 0.8342, 0.0525], ["Ga", 0.9994, 0.3328, 0.0535], ["N", 0.0, 0.5, 0.0667], ["N", 0.1667, 0.8333, 0.0667], ["N", 0.0, 0.0, 0.0667], ["N", 0.1667, 0.3333, 0.0667], ["N", 0.3333, 0.6667, 0.0667], ["N", 0.3333, 0.1667, 0.0667], ["N", 0.5, 0.5, 0.0667], ["N", 0.6667, 0.8333, 0.0667], ["N", 0.5, 0.0, 0.0667], ["N", 0.6667, 0.3333, 0.0667], ["N", 0.8333, 0.6667, 0.0667], ["N", 0.8333, 0.1667, 0.0667], ["Ga", 0.0, 0.5, 0.107], ["Ga", 0.1667, 0.8333, 0.107], ["Ga", 0.0, 0.0, 0.107], ["Ga", 0.1667, 0.3333, 0.107], ["Ga", 0.3333, 0.6667, 0.107], ["Ga", 0.3333, 0.1667, 0.107], ["Ga", 0.5, 0.5, 0.107], ["Ga", 0.6667, 0.8333, 0.107], ["Ga", 0.5, 0.0, 0.107], ["Ga", 0.6667, 0.3333, 0.107], ["Ga", 0.8333, 0.6667, 0.107], ["Ga", 0.8333, 0.1667, 0.107], ["N", 0.1667, 0.6667, 0.1202], ["N", 0.3333, 1.0, 0.1202], ["N", 0.1667, 0.1667, 0.1202], ["N", 0.3333, 0.5, 0.1202], ["N", 0.5, 0.8333, 0.1202], ["N", 0.5, 0.3333, 0.1202], ["N", 0.6667, 0.6667, 0.1202], ["N", 0.8333, 1.0, 0.1202], ["N", 0.6667, 0.1667, 0.1202], ["N", 0.8333, 0.5, 0.1202], ["N", 0.0, 0.8333, 0.1202], ["N", 1.0, 0.3333, 0.1202], ["Ga", 0.1667, 0.6667, 0.1605], ["Ga", 0.3333, 1.0, 0.1605], ["Ga", 0.1667, 0.1667, 0.1605], ["Ga", 0.3333, 0.5, 0.1605], ["Ga", 0.5, 0.8333, 0.1605], ["Ga", 0.5, 0.3333, 0.1605], ["Ga", 0.6667, 0.6667, 0.1605], ["Ga", 0.8333, 1.0, 0.1605], ["Ga", 0.6667, 0.1667, 0.1605], ["Ga", 0.8333, 0.5, 0.1605], ["Ga", 0.0, 0.8333, 0.1605], ["Ga", 1.0, 0.3333, 0.1605], ["N", 0.0, 0.5, 0.1737], ["N", 0.1667, 0.8333, 0.1737], ["N", 0.0, 0.0, 0.1737], ["N", 0.1667, 0.3333, 0.1737], ["N", 0.3333, 0.6667, 0.1737], ["N", 0.3333, 0.1667, 0.1737], ["N", 0.5, 0.5, 0.1737], ["N", 0.6667, 0.8333, 0.1737], ["N", 0.5, 0.0, 0.1737], ["N", 0.6667, 0.3333, 0.1737], ["N", 0.8333, 0.6667, 0.1737], ["N", 0.8333, 0.1667, 0.1737], ["Ga", 0.0, 0.5, 0.214], ["Ga", 0.1667, 0.8333, 0.214], ["Ga", 0.0, 0.0, 0.214], ["Ga", 0.1667, 0.3333, 0.214], ["Ga", 0.3333, 0.6667, 0.214], ["Ga", 0.3333, 0.1667, 0.214], ["Ga", 0.5, 0.5, 0.214], ["Ga", 0.6667, 0.8333, 0.214], ["Ga", 0.5, 0.0, 0.214], ["Ga", 0.6667, 0.3333, 0.214], ["Ga", 0.8333, 0.6667, 0.214], ["Ga", 0.8333, 0.1667, 0.214], ["N", 0.1667, 0.6667, 0.2272], ["N", 0.3333, 1.0, 0.2272], ["N", 0.1667, 0.1667, 0.2272], ["N", 0.3333, 0.5, 0.2272], ["N", 0.5, 0.8333, 0.2272], ["N", 0.5, 0.3333, 0.2272], ["N", 0.6667, 0.6667, 0.2272], ["N", 0.8333, 1.0, 0.2272], ["N", 0.6667, 0.1667, 0.2272], ["N", 0.8333, 0.5, 0.2272], ["N", 0.0, 0.8333, 0.2272], ["N", 1.0, 0.3333, 0.2272], ["H", 0.3333, 1.0, 0.2483], ["H", 0.1667, 0.1667, 0.2483], ["H", 0.3333, 0.5, 0.2483], ["H", 0.5, 0.8333, 0.2483], ["H", 0.6667, 0.6667, 0.2483], ["H", 0.6667, 0.1667, 0.2483], ["H", 0.8333, 0.5, 0.2483], ["H", 0.0, 0.8333, 0.2483], ["H", 1.0, 0.3333, 0.2483], ["O", 0.1198, 0.3233, 0.8111], ["O", 0.6861, 0.2664, 0.6637], ["Ge", 0.9818, 0.8208, 0.8253], ["O", 0.2981, 0.0583, 0.7234], ["O", 0.2317, 0.0171, 0.6625], ["Ge", 0.7909, 0.6349, 0.7384], ["Ge", 0.9728, 0.1208, 0.6874], ["O", 0.8263, 0.0957, 0.8084], ["O", 0.0842, 0.2841, 0.7086], ["O", 0.7404, 0.9084, 0.7631], ["Ge", 0.6714, 0.3994, 0.9376], ["O", 0.6387, 0.4991, 0.6618], ["O", 0.0504, 0.1128, 0.844], ["O", 0.6079, 0.7999, 0.8133], ["Ge", 0.185, 0.1016, 0.637], ["Ge", 0.9684, 0.1996, 0.831], ["Ba", 0.4645, 0.5598, 0.8434], ["Ge", 0.7622, 0.9853, 0.6402], ["O", 0.6889, 0.0695, 0.9106], ["O", 0.0373, 0.005, 0.6162], ["O", 0.1394, 0.3272, 0.614], ["O", 0.4889, 0.9713, 0.9617], ["O", 0.0303, 0.1088, 0.7582], ["O", 0.1305, 0.578, 0.9161], ["O", 0.1447, 0.801, 0.6967], ["O", 0.3181, 0.6063, 0.7982], ["Ge", 0.6023, 0.4899, 0.6978], ["O", 0.7341, 0.3815, 0.7965], ["Ge", 0.392, 0.2389, 0.9001], ["O", 0.1274, 0.4168, 0.757], ["O", 0.6568, 0.5484, 0.7658], ["O", 0.907, 0.8179, 0.7403], ["Ge", 0.9942, 0.636, 0.6258], ["O", 0.915, 0.898, 0.8029], ["Ge", 0.6545, 0.158, 0.6346], ["O", 0.8358, 0.0398, 0.7134], ["O", 0.906, 0.2606, 0.8563], ["O", 0.0184, 0.5034, 0.6124], ["O", 0.6337, 0.0089, 0.6561], ["O", 0.1567, 0.2087, 0.661], ["O", 0.5109, 0.5301, 0.615], ["Ge", 0.7396, 0.433, 0.6492], ["O", 0.1134, 0.7671, 0.8829], ["Ge", 0.2233, 0.6986, 0.8912], ["Ba", 0.4876, 0.6683, 0.7545], ["Ge", 0.1901, 0.1776, 0.9501], ["O", 0.9212, 0.5991, 0.7575], ["O", 0.0273, 0.5138, 0.8027], ["O", 0.032, 0.0366, 0.9595], ["O", 0.7872, 0.5313, 0.7102], ["Ge", 0.1684, 0.9659, 0.6974], ["O", 0.333, 0.6715, 0.9612], ["O", 0.5157, 0.3947, 0.9215], ["Ge", 0.3367, 0.8266, 0.9505], ["Ge", 0.4003, 0.2293, 0.7345], ["O", 0.8436, 0.637, 0.6143], ["O", 0.7617, 0.3388, 0.9173], ["O", 0.1469, 0.7948, 0.6179], ["Ge", 0.765, 0.7204, 0.9375], ["O", 0.8005, 0.5504, 0.8838], ["O", 0.4201, 0.2975, 0.8673], ["O", 0.3004, 0.4772, 0.9186], ["O", 0.0229, 0.4602, 0.9623], ["Ge", 0.8089, 0.2189, 0.9317], ["Ge", 0.4602, 0.5267, 0.9334], ["Ba", 0.0358, 0.5406, 0.7086], ["Ge", 0.8941, 0.5417, 0.7913], ["O", 0.2154, 0.5026, 0.6631], ["O", 0.927, 0.8269, 0.8595], ["O", 0.1767, 0.3291, 0.9616], ["O", 0.4601, 0.135, 0.9125], ["O", 0.7835, 0.7971, 0.97], ["O", 0.7933, 0.1302, 0.6162], ["O", 0.9024, 0.809, 0.9139], ["Ge", 0.5857, 0.3896, 0.7843], ["O", 0.5023, 0.6986, 0.6634], ["O", 0.4794, 0.2282, 0.7666], ["O", 0.3701, 0.848, 0.9127], ["O", 0.9199, 0.5512, 0.6577], ["O", 0.5094, 0.5372, 0.9667], ["O", 0.4173, 0.4457, 0.6924], ["Ge", 0.5168, 0.023, 0.899], ["O", 0.335, 0.6538, 0.7105], ["O", 0.221, 0.1798, 0.9138], ["O", 0.4818, 0.392, 0.8102], ["O", 0.3317, 0.1896, 0.6165], ["Ba", 0.9504, 0.0598, 0.8909], ["O", 0.7757, 0.5733, 0.9489], ["Ge", 0.9329, 0.7169, 0.8857], ["O", 0.6449, 0.6413, 0.7184], ["Ba", 0.3475, 0.8499, 0.6581], ["O", 0.0495, 0.0229, 0.7042], ["O", 0.1578, 0.8937, 0.8191], ["O", 0.3395, 0.1946, 0.9644], ["Ba", 0.2311, 0.1517, 0.8057], ["O", 0.5019, 0.0483, 0.6156], ["Ge", 0.5093, 0.672, 0.6284], ["Ge", 0.1273, 0.441, 0.9369], ["O", 0.6317, 0.2923, 0.9654], ["O", 0.9484, 0.2467, 0.6647], ["O", 0.8003, 0.1433, 0.9629], ["Ge", 0.8864, 0.9657, 0.7397], ["O", 0.7, 0.3351, 0.616], ["O", 0.31, 0.6792, 0.8642], ["O", 0.8812, 0.9784, 0.6613], ["O", 0.3778, 0.6996, 0.6149], ["Ba", 0.7191, 0.3275, 0.8557], ["Ge", 0.3675, 0.5662, 0.6851], ["Ge", 0.1128, 0.3359, 0.6483], ["O", 0.6077, 0.6766, 0.9191], ["Ba", 0.3751, 0.8527, 0.825], ["O", 0.8795, 0.6388, 0.8183], ["Ge", 0.1311, 0.2716, 0.7417], ["Ge", 0.7676, 0.9199, 0.7996], ["O", 0.9854, 0.2843, 0.9199], ["Ge", 0.152, 0.4712, 0.7921], ["O", 0.675, 0.8322, 0.6173], ["O", 0.1866, 0.8273, 0.9608], ["O", 0.3052, 0.31, 0.7478], ["O", 0.5368, 0.3198, 0.7124], ["O", 0.5148, 0.0244, 0.8641]]}, "structure_after_r2scan": {"lattice_angstrom": [[9.567, 5.524, 0.0], [-9.567, 5.524, 0.0], [0.0, 0.0, 48.534]], "sites_fractional": [["Ga", 0.0006, 0.4964, 0.5756], ["Ga", 0.1619, 0.8279, 0.5796], ["Ga", 0.0085, 0.0023, 0.5791], ["Ga", 0.163, 0.3329, 0.5777], ["Ga", 0.3337, 0.6691, 0.5775], ["Ga", 0.3319, 0.1681, 0.5796], ["Ga", 0.4973, 0.5, 0.5779], ["Ga", 0.6685, 0.8353, 0.5769], ["Ga", 0.4981, 0.0052, 0.5786], ["Ga", 0.6707, 0.338, 0.5777], ["Ga", 0.8314, 0.6651, 0.5771], ["Ga", 0.8316, 0.1648, 0.5775], ["N", 0.1686, 0.6677, 0.5643], ["N", 0.3274, 0.9975, 0.5661], ["N", 0.1686, 0.1696, 0.5645], ["N", 0.3305, 0.5001, 0.5648], ["N", 0.5033, 0.8396, 0.5651], ["N", 0.5009, 0.3342, 0.566], ["N", 0.6657, 0.6677, 0.5648], ["N", 0.8377, 0.0001, 0.566], ["N", 0.6667, 0.1688, 0.5649], ["N", 0.8338, 0.5001, 0.5635], ["N", 0.9996, 0.8324, 0.5651], ["N", 0.9954, 0.3283, 0.5638], ["Ga", 0.1674, 0.6677, 0.5244], ["Ga", 0.3318, 0.9994, 0.5254], ["Ga", 0.1671, 0.167, 0.5248], ["Ga", 0.3326, 0.4997, 0.5247], ["Ga", 0.5004, 0.8347, 0.5247], ["Ga", 0.4998, 0.3331, 0.5252], ["Ga", 0.6667, 0.6666, 0.5245], ["Ga", 0.8348, 0.0002, 0.5249], ["Ga", 0.6666, 0.1671, 0.5247], ["Ga", 0.833, 0.4998, 0.524], ["Ga", 0.0005, 0.8334, 0.525], ["Ga", 0.9994, 0.3325, 0.5241], ["N", 0.0, 0.5, 0.5114], ["N", 0.1667, 0.8333, 0.5114], ["N", 0.0, 0.0, 0.5114], ["N", 0.1667, 0.3333, 0.5114], ["N", 0.3333, 0.6667, 0.5114], ["N", 0.3333, 0.1667, 0.5114], ["N", 0.5, 0.5, 0.5114], ["N", 0.6667, 0.8333, 0.5114], ["N", 0.5, 0.0, 0.5114], ["N", 0.6667, 0.3333, 0.5114], ["N", 0.8333, 0.6667, 0.5114], ["N", 0.8333, 0.1667, 0.5114], ["Ga", 0.0, 0.5, 0.4711], ["Ga", 0.1667, 0.8333, 0.4711], ["Ga", 0.0, 0.0, 0.4711], ["Ga", 0.1667, 0.3333, 0.4711], ["Ga", 0.3333, 0.6667, 0.4711], ["Ga", 0.3333, 0.1667, 0.4711], ["Ga", 0.5, 0.5, 0.4711], ["Ga", 0.6667, 0.8333, 0.4711], ["Ga", 0.5, 0.0, 0.4711], ["Ga", 0.6667, 0.3333, 0.4711], ["Ga", 0.8333, 0.6667, 0.4711], ["Ga", 0.8333, 0.1667, 0.4711], ["N", 0.1667, 0.6667, 0.4579], ["N", 0.3333, 1.0, 0.4579], ["N", 0.1667, 0.1667, 0.4579], ["N", 0.3333, 0.5, 0.4579], ["N", 0.5, 0.8333, 0.4579], ["N", 0.5, 0.3333, 0.4579], ["N", 0.6667, 0.6667, 0.4579], ["N", 0.8333, 1.0, 0.4579], ["N", 0.6667, 0.1667, 0.4579], ["N", 0.8333, 0.5, 0.4579], ["N", 0.0, 0.8333, 0.4579], ["N", 1.0, 0.3333, 0.4579], ["Ga", 0.1667, 0.6667, 0.4176], ["Ga", 0.3333, 1.0, 0.4176], ["Ga", 0.1667, 0.1667, 0.4176], ["Ga", 0.3333, 0.5, 0.4176], ["Ga", 0.5, 0.8333, 0.4176], ["Ga", 0.5, 0.3333, 0.4176], ["Ga", 0.6667, 0.6667, 0.4176], ["Ga", 0.8333, 1.0, 0.4176], ["Ga", 0.6667, 0.1667, 0.4176], ["Ga", 0.8333, 0.5, 0.4176], ["Ga", 0.0, 0.8333, 0.4176], ["Ga", 1.0, 0.3333, 0.4176], ["N", 0.0, 0.5, 0.4044], ["N", 0.1667, 0.8333, 0.4044], ["N", 0.0, 0.0, 0.4044], ["N", 0.1667, 0.3333, 0.4044], ["N", 0.3333, 0.6667, 0.4044], ["N", 0.3333, 0.1667, 0.4044], ["N", 0.5, 0.5, 0.4044], ["N", 0.6667, 0.8333, 0.4044], ["N", 0.5, 0.0, 0.4044], ["N", 0.6667, 0.3333, 0.4044], ["N", 0.8333, 0.6667, 0.4044], ["N", 0.8333, 0.1667, 0.4044], ["Ga", 0.0, 0.5, 0.3641], ["Ga", 0.1667, 0.8333, 0.3641], ["Ga", 0.0, 0.0, 0.3641], ["Ga", 0.1667, 0.3333, 0.3641], ["Ga", 0.3333, 0.6667, 0.3641], ["Ga", 0.3333, 0.1667, 0.3641], ["Ga", 0.5, 0.5, 0.3641], ["Ga", 0.6667, 0.8333, 0.3641], ["Ga", 0.5, 0.0, 0.3641], ["Ga", 0.6667, 0.3333, 0.3641], ["Ga", 0.8333, 0.6667, 0.3641], ["Ga", 0.8333, 0.1667, 0.3641], ["N", 0.1667, 0.6667, 0.3509], ["N", 0.3333, 1.0, 0.3509], ["N", 0.1667, 0.1667, 0.3509], ["N", 0.3333, 0.5, 0.3509], ["N", 0.5, 0.8333, 0.3509], ["N", 0.5, 0.3333, 0.3509], ["N", 0.6667, 0.6667, 0.3509], ["N", 0.8333, 1.0, 0.3509], ["N", 0.6667, 0.1667, 0.3509], ["N", 0.8333, 0.5, 0.3509], ["N", 0.0, 0.8333, 0.3509], ["N", 1.0, 0.3333, 0.3509], ["H", 0.3333, 1.0, 0.3298], ["H", 0.1667, 0.1667, 0.3298], ["H", 0.3333, 0.5, 0.3298], ["H", 0.5, 0.8333, 0.3298], ["H", 0.6667, 0.6667, 0.3298], ["H", 0.6667, 0.1667, 0.3298], ["H", 0.8333, 0.5, 0.3298], ["H", 0.0, 0.8333, 0.3298], ["H", 1.0, 0.3333, 0.3298], ["Ga", 0.0075, 0.4981, 0.9989], ["Ga", 0.1662, 0.8329, 0.999], ["Ga", 0.998, 0.0023, 0.9982], ["Ga", 0.1643, 0.3318, 0.0016], ["Ga", 0.3357, 0.6661, 0.9998], ["Ga", 0.3365, 0.1676, 0.0019], ["Ga", 0.4967, 0.4991, 0.0023], ["Ga", 0.6732, 0.834, 0.0001], ["Ga", 0.5029, 0.0012, 0.9997], ["Ga", 0.667, 0.3343, 0.9998], ["Ga", 0.8274, 0.6586, 0.9984], ["Ga", 0.8306, 0.1676, 0.0004], ["N", 0.1686, 0.6676, 0.0131], ["N", 0.3333, 0.9986, 0.0133], ["N", 0.166, 0.1655, 0.0137], ["N", 0.3293, 0.499, 0.014], ["N", 0.5049, 0.8328, 0.0126], ["N", 0.5028, 0.3361, 0.014], ["N", 0.6689, 0.665, 0.0137], ["N", 0.8358, 0.0035, 0.0135], ["N", 0.6641, 0.1678, 0.0136], ["N", 0.8392, 0.5007, 0.0118], ["N", 0.9954, 0.8305, 0.0104], ["N", 0.9986, 0.3302, 0.014], ["Ga", 0.1667, 0.6666, 0.053], ["Ga", 0.3335, 0.9995, 0.0533], ["Ga", 0.1661, 0.1663, 0.0536], ["Ga", 0.3323, 0.5002, 0.0539], ["Ga", 0.5009, 0.8333, 0.053], ["Ga", 0.5008, 0.3337, 0.0538], ["Ga", 0.6678, 0.667, 0.0536], ["Ga", 0.8343, 0.001, 0.0533], ["Ga", 0.666, 0.1666, 0.0534], ["Ga", 0.8346, 0.5005, 0.0527], ["Ga", 0.9992, 0.833, 0.0523], ["Ga", 0.9995, 0.3328, 0.0537], ["N", 0.0, 0.5, 0.0667], ["N", 0.1667, 0.8333, 0.0667], ["N", 0.0, 0.0, 0.0667], ["N", 0.1667, 0.3333, 0.0667], ["N", 0.3333, 0.6667, 0.0667], ["N", 0.3333, 0.1667, 0.0667], ["N", 0.5, 0.5, 0.0667], ["N", 0.6667, 0.8333, 0.0667], ["N", 0.5, 0.0, 0.0667], ["N", 0.6667, 0.3333, 0.0667], ["N", 0.8333, 0.6667, 0.0667], ["N", 0.8333, 0.1667, 0.0667], ["Ga", 0.0, 0.5, 0.107], ["Ga", 0.1667, 0.8333, 0.107], ["Ga", 0.0, 0.0, 0.107], ["Ga", 0.1667, 0.3333, 0.107], ["Ga", 0.3333, 0.6667, 0.107], ["Ga", 0.3333, 0.1667, 0.107], ["Ga", 0.5, 0.5, 0.107], ["Ga", 0.6667, 0.8333, 0.107], ["Ga", 0.5, 0.0, 0.107], ["Ga", 0.6667, 0.3333, 0.107], ["Ga", 0.8333, 0.6667, 0.107], ["Ga", 0.8333, 0.1667, 0.107], ["N", 0.1667, 0.6667, 0.1202], ["N", 0.3333, 1.0, 0.1202], ["N", 0.1667, 0.1667, 0.1202], ["N", 0.3333, 0.5, 0.1202], ["N", 0.5, 0.8333, 0.1202], ["N", 0.5, 0.3333, 0.1202], ["N", 0.6667, 0.6667, 0.1202], ["N", 0.8333, 1.0, 0.1202], ["N", 0.6667, 0.1667, 0.1202], ["N", 0.8333, 0.5, 0.1202], ["N", 0.0, 0.8333, 0.1202], ["N", 1.0, 0.3333, 0.1202], ["Ga", 0.1667, 0.6667, 0.1605], ["Ga", 0.3333, 1.0, 0.1605], ["Ga", 0.1667, 0.1667, 0.1605], ["Ga", 0.3333, 0.5, 0.1605], ["Ga", 0.5, 0.8333, 0.1605], ["Ga", 0.5, 0.3333, 0.1605], ["Ga", 0.6667, 0.6667, 0.1605], ["Ga", 0.8333, 1.0, 0.1605], ["Ga", 0.6667, 0.1667, 0.1605], ["Ga", 0.8333, 0.5, 0.1605], ["Ga", 0.0, 0.8333, 0.1605], ["Ga", 1.0, 0.3333, 0.1605], ["N", 0.0, 0.5, 0.1737], ["N", 0.1667, 0.8333, 0.1737], ["N", 0.0, 0.0, 0.1737], ["N", 0.1667, 0.3333, 0.1737], ["N", 0.3333, 0.6667, 0.1737], ["N", 0.3333, 0.1667, 0.1737], ["N", 0.5, 0.5, 0.1737], ["N", 0.6667, 0.8333, 0.1737], ["N", 0.5, 0.0, 0.1737], ["N", 0.6667, 0.3333, 0.1737], ["N", 0.8333, 0.6667, 0.1737], ["N", 0.8333, 0.1667, 0.1737], ["Ga", 0.0, 0.5, 0.214], ["Ga", 0.1667, 0.8333, 0.214], ["Ga", 0.0, 0.0, 0.214], ["Ga", 0.1667, 0.3333, 0.214], ["Ga", 0.3333, 0.6667, 0.214], ["Ga", 0.3333, 0.1667, 0.214], ["Ga", 0.5, 0.5, 0.214], ["Ga", 0.6667, 0.8333, 0.214], ["Ga", 0.5, 0.0, 0.214], ["Ga", 0.6667, 0.3333, 0.214], ["Ga", 0.8333, 0.6667, 0.214], ["Ga", 0.8333, 0.1667, 0.214], ["N", 0.1667, 0.6667, 0.2272], ["N", 0.3333, 1.0, 0.2272], ["N", 0.1667, 0.1667, 0.2272], ["N", 0.3333, 0.5, 0.2272], ["N", 0.5, 0.8333, 0.2272], ["N", 0.5, 0.3333, 0.2272], ["N", 0.6667, 0.6667, 0.2272], ["N", 0.8333, 1.0, 0.2272], ["N", 0.6667, 0.1667, 0.2272], ["N", 0.8333, 0.5, 0.2272], ["N", 0.0, 0.8333, 0.2272], ["N", 1.0, 0.3333, 0.2272], ["H", 0.3333, 1.0, 0.2483], ["H", 0.1667, 0.1667, 0.2483], ["H", 0.3333, 0.5, 0.2483], ["H", 0.5, 0.8333, 0.2483], ["H", 0.6667, 0.6667, 0.2483], ["H", 0.6667, 0.1667, 0.2483], ["H", 0.8333, 0.5, 0.2483], ["H", 0.0, 0.8333, 0.2483], ["H", 1.0, 0.3333, 0.2483], ["O", 0.0863, 0.2936, 0.8114], ["O", 0.6732, 0.2583, 0.6643], ["Ge", 0.9437, 0.7893, 0.8291], ["O", 0.2762, 0.0386, 0.7235], ["O", 0.2169, 0.0055, 0.6628], ["Ge", 0.7583, 0.6173, 0.7408], ["Ge", 0.9468, 0.0984, 0.6881], ["O", 0.788, 0.0602, 0.8098], ["O", 0.0488, 0.263, 0.7089], ["O", 0.7012, 0.879, 0.7645], ["Ge", 0.7103, 0.4466, 0.9339], ["O", 0.6201, 0.4872, 0.663], ["O", 0.0162, 0.0758, 0.8428], ["O", 0.5584, 0.7696, 0.8137], ["Ge", 0.1765, 0.095, 0.6371], ["Ge", 0.9348, 0.166, 0.831], ["Ba", 0.3966, 0.5224, 0.8457], ["Ge", 0.752, 0.979, 0.6403], ["O", 0.6803, 0.0671, 0.9115], ["O", 0.0286, 0.9991, 0.6164], ["O", 0.1186, 0.3127, 0.6139], ["O", 0.485, 0.9782, 0.9621], ["O", 0.9923, 0.0876, 0.7592], ["O", 0.113, 0.5651, 0.9153], ["O", 0.1225, 0.7854, 0.6965], ["O", 0.2609, 0.5867, 0.8003], ["Ge", 0.5785, 0.4761, 0.6988], ["O", 0.6787, 0.3604, 0.8008], ["Ge", 0.3996, 0.248, 0.9027], ["O", 0.0982, 0.3956, 0.7576], ["O", 0.6215, 0.5315, 0.7681], ["O", 0.8782, 0.8004, 0.7419], ["Ge", 0.9801, 0.6304, 0.6262], ["O", 0.8596, 0.8449, 0.8056], ["Ge", 0.644, 0.1508, 0.6349], ["O", 0.8061, 0.0152, 0.7136], ["O", 0.8848, 0.2333, 0.8574], ["O", 0.0035, 0.4971, 0.6129], ["O", 0.6233, 0.0018, 0.6564], ["O", 0.1475, 0.2002, 0.6611], ["O", 0.4996, 0.5246, 0.6153], ["Ge", 0.7227, 0.4242, 0.6497], ["O", 0.092, 0.7674, 0.8881], ["Ge", 0.2075, 0.7003, 0.8934], ["Ba", 0.4409, 0.632, 0.7568], ["Ge", 0.1902, 0.1777, 0.9508], ["O", 0.8832, 0.5793, 0.7615], ["O", 0.9521, 0.4379, 0.8027], ["O", 0.0334, 0.0358, 0.9605], ["O", 0.7613, 0.5176, 0.7124], ["Ge", 0.147, 0.9506, 0.697], ["O", 0.3291, 0.6764, 0.9613], ["O", 0.5186, 0.403, 0.9239], ["Ge", 0.3338, 0.8318, 0.9513], ["Ge", 0.3714, 0.2106, 0.7343], ["O", 0.833, 0.636, 0.6144], ["O", 0.7636, 0.3383, 0.9154], ["O", 0.1358, 0.7878, 0.6183], ["Ge", 0.7463, 0.7449, 0.9405], ["O", 0.7804, 0.5548, 0.9011], ["O", 0.431, 0.3091, 0.8699], ["O", 0.294, 0.4775, 0.9184], ["O", 0.0226, 0.4632, 0.9627], ["Ge", 0.7998, 0.2191, 0.9328], ["Ge", 0.4553, 0.5282, 0.9332], ["Ba", 0.0086, 0.5246, 0.7088], ["Ge", 0.8472, 0.5087, 0.7942], ["O", 0.1903, 0.485, 0.6636], ["O", 0.8827, 0.7886, 0.8632], ["O", 0.1748, 0.3288, 0.9619], ["O", 0.4559, 0.1335, 0.9137], ["O", 0.747, 0.8541, 0.965], ["O", 0.7803, 0.1212, 0.6159], ["O", 0.8928, 0.8295, 0.9178], ["Ge", 0.5369, 0.3707, 0.7859], ["O", 0.4796, 0.6851, 0.664], ["O", 0.4436, 0.2098, 0.7673], ["O", 0.3594, 0.8465, 0.9133], ["O", 0.9024, 0.5443, 0.6581], ["O", 0.5023, 0.5545, 0.9668], ["O", 0.3946, 0.431, 0.6924], ["Ge", 0.5096, 0.0214, 0.8998], ["O", 0.3073, 0.6325, 0.7112], ["O", 0.2234, 0.1852, 0.9146], ["O", 0.4175, 0.3729, 0.808], ["O", 0.3244, 0.1829, 0.6169], ["Ba", 0.9449, 0.0661, 0.8926], ["O", 0.7802, 0.6156, 0.9565], ["Ge", 0.9172, 0.723, 0.8936], ["O", 0.6147, 0.6234, 0.7204], ["Ba", 0.3354, 0.8435, 0.6583], ["O", 0.0328, 0.0119, 0.7048], ["O", 0.119, 0.8687, 0.8218], ["O", 0.341, 0.1966, 0.9648], ["Ba", 0.183, 0.1129, 0.8018], ["O", 0.492, 0.0419, 0.6158], ["Ge", 0.4959, 0.6652, 0.6289], ["Ge", 0.1209, 0.4367, 0.9372], ["O", 0.6718, 0.3379, 0.9625], ["O", 0.9267, 0.2216, 0.6637], ["O", 0.7951, 0.1469, 0.9638], ["Ge", 0.8472, 0.9415, 0.7413], ["O", 0.6881, 0.3294, 0.6165], ["O", 0.2822, 0.6788, 0.8646], ["O", 0.8625, 0.9587, 0.6618], ["O", 0.3655, 0.6932, 0.615], ["Ba", 0.7141, 0.3204, 0.859], ["Ge", 0.3435, 0.5507, 0.6853], ["Ge", 0.0943, 0.3182, 0.6484], ["O", 0.5982, 0.6781, 0.9181], ["Ba", 0.3551, 0.8465, 0.8254], ["O", 0.8588, 0.6042, 0.8241], ["Ge", 0.096, 0.2487, 0.7418], ["Ge", 0.723, 0.883, 0.8012], ["O", 0.9783, 0.2797, 0.9211], ["Ge", 0.105, 0.4395, 0.7932], ["O", 0.6616, 0.8253, 0.6178], ["O", 0.1821, 0.831, 0.961], ["O", 0.2698, 0.2856, 0.7468], ["O", 0.5123, 0.3054, 0.7134], ["O", 0.5041, 0.0216, 0.8647]]}, "definitions": "The barrier for holes is the channel's valence edge less the insulator's, and that for electrons is the insulator's conduction edge less the channel's. By our own rule, the glass's valence edge passes over one filled level for every 20 anions, which in oxides usually puts it 0.2 to 0.7 eV under the highest, and with nitrogen can put it further. Its conduction edge passes over up to as many empty levels that are spread over fewer than ten atoms.", "run_times": ["r²SCAN and HSE06 on the channel's crystal (4 atoms): 11 s on 16 vCPUs (Intel Xeon).", "melt, quench and vibrations of the glass with PET-MAD, 6 runs (112 atoms): 1,061 to 2,265 s each on 4 vCPUs (AMD EPYC, Intel Xeon).", "r²SCAN relaxation of the glass in the DFT code, 6 runs (112 atoms): 229 to 1,703 s each on 16 vCPUs (Intel Xeon).", "levels of the glass in the DFT code, once with HSE06 and twice with dielectric-dependent PBE0, 6 runs (112 atoms): 592 to 1,079 s each on 16 vCPUs (Intel Xeon).", "melt and quench of the insulator on the channel with PET-MAD, 10 runs (289 atoms): 813 to 1,792 s each on 16 vCPUs (AMD EPYC, Intel Xeon).", "r²SCAN relaxation of the stack in the DFT code, 10 runs (379 atoms): 456 to 1,455 s each on 16 vCPUs (Intel Xeon)."]}